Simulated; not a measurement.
{"formula": "Cs2Cu3FeF12", "space_group": "P1", "property": "relaxed structure and formation energy", "method": {"name": "r²SCAN+U (U = 3 eV on Cu and 2.5 eV on Fe)", "program": "dft", "known_error": "On oxides, oxysalts and halides of mono- and divalent Cu in our tests, each left out of the fit of its elements' energies, it missed measured formation enthalpies by 0.02 eV per atom on average. Its competing phases and elements may have used any of our builds. Put on one zero, their energies agreed within 0.13 meV per atom in nine of ten, but about one magnetic run in fifty ended in another state."}, "notes": ["A learned potential took the relaxation's first steps, and DFT finished it. No distortion of lower symmetry was looked for, except any that an order of spins or orbitals brings, so the crystal may be unstable against one.", "The hull is built from a list of measured and predicted phases of these elements, in the same method. Most of those were relaxed by a learned potential and then loosely by DFT, which in a few left the potential's cell as it was.", "The energies of the metals with a U, and of O₂, F₂ and Cl₂, each have a shift that is fitted to measured formation enthalpies.", "In our tests on fluorides of Cr and Co, the method favoured the metal's higher valence by about 0.2 eV per metal atom, which bears on the energy above the hull.", "A label such as Cs1 counts that element's sites, in the structure's order.", "The crystal's structure is within 0.1 Å of space group C2/m.", "The formation energy is relative to bcc Cs, Cu's fitted energy, Fe's fitted energy and F₂'s fitted energy.", "Its gap is called direct or indirect in the zone of the magnetic cell, which is twice as large as the crystal's primitive cell and folds its bands.", "In our tests on five chlorides and bromides, the gap in r²SCAN with a U was up to 1.5 eV too narrow. We have tested no fluoride, whose gap may be several eV too narrow.", "r²SCAN+U can choose the wrong magnetic order, or give one to a crystal that really has none.", "Where Cu is beyond divalent, the gap and the moments can be false: r²SCAN with a U gave both to LaCuO₃, whose films are paramagnetic metals (Wang et al., arXiv:2504.07369, 2025).", "With a U, an order of the d orbitals can distort a crystal far more than it really does."], "caution": "Some of these results are doubtful; see the notes after them.", "values": {"formation_energy_eV_per_atom": -2.321, "energy_above_hull_meV_per_atom": 0, "band_gap_eV": 0.86, "gap_is_direct": true, "least_direct_gap_eV": 0.86, "density_g_per_cm3": 4.48, "volume_Å3_per_atom": 15.23, "magnetic_order": "antiferromagnetic", "kind_of_order_is_decided_in_this_method": true, "net_moment_μB_per_formula_unit": 0.0, "dimensions_of_bonding": 3, "is_polar": false, "nearest_neighbours_Å": {"Cu–F": 1.88, "Fe–F": 1.91, "Cs–F": 3.04}, "neighbours": {"Cs1 and Cs2": "18 F at 3.04 to 3.85 Å", "Cu1 and Cu2": "6 F at 1.89 to 2.09 Å [CuF₆ octahedron, uneven bonds, angles 86 to 94°]", "Cu3": "6 F (3 at 1.88, 1 at 1.89 and 2 at 1.92 Å) [CuF₆ octahedron]", "Fe": "6 F (2 at 1.91, 2 at 1.92 and 2 at 1.96 Å) [FeF₆ octahedron]", "F1, F2, F4, F6 and F11": "1 Fe at 1.91 to 1.96 Å, 1 Cu at 1.92 to 2.09 Å (Fe–F–Cu 133 to 144°) and 1 Cs at 3.07 to 3.41 Å", "F3": "1 Fe at 1.92 Å, 1 Cu at 2.03 Å (Fe–F–Cu 136°) and 3 Cs (1 at 3.15, 1 at 3.67 and 1 at 3.71 Å)", "F5, F8, F9, F10 and F12": "2 Cu at 1.88 to 2.07 Å (136 to 139° apart) and 1 Cs at 3.04 to 3.21 Å", "F7": "2 Cu at 1.88 and 2.07 Å (136° apart) and 2 Cs at 3.05 and 3.61 Å"}, "shortest_distances_of_other_pairs_Å": {"Cu–Cu": 3.53, "Cu–Fe": 3.66}, "lowest_mixture_of_other_formulas": [{"formula": "CsCu2F6", "space_group": "I4_1/amd", "share_of_atoms": 0.5, "formation_energy_eV_per_atom": -2.094, "structure_is_from": "the Materials Project"}, {"formula": "CsCuFeF6", "space_group": "Imma", "share_of_atoms": 0.5, "formation_energy_eV_per_atom": -2.538, "structure_is_from": "the Materials Project"}], "energy_above_that_mixture_meV_per_atom": -5}, "structure": {"cell": {"a": 7.076, "b": 7.306, "c": 7.323, "alpha": 91.73, "beta": 118.7, "gamma": 118.65}, "sites": [["Cs", "1a", 0, 0, 0], ["Cs", "1a", 0.4865, 0.2455, 0.7265], ["Cu", "1a", 0.2434, 0.6233, 0.3614], ["Cu", "1a", 0.7423, 0.6235, 0.3617], ["Cu", "1a", 0.7426, 0.1232, 0.3613], ["Fe", "1a", 0.2425, 0.6234, 0.861], ["F", "1a", 0.0045, 0.703, 0.6986], ["F", "1a", 0.0999, 0.5467, 0.0355], ["F", "1a", 0.3862, 0.7003, 0.6877], ["F", "1a", 0.4819, 0.5458, 0.0257], ["F", "1a", 0.4878, 0.5515, 0.4227], ["F", "1a", 0.4975, 0.9328, 0.058], ["F", "1a", 0.5016, 0.9562, 0.4312], ["F", "1a", 0.6037, 0.2952, 0.2891], ["F", "1a", 0.8822, 0.9514, 0.4337], ["F", "1a", 0.9829, 0.2899, 0.2908], ["F", "1a", 0.988, 0.3139, 0.6648], ["F", "1a", 0.9969, 0.6912, 0.3027]], "relaxed_in": "r²SCAN+U (U = 3 eV on Cu and 2.5 eV on Fe)", "before_relaxation": {"source": "a calculated one from the Open Quantum Materials Database", "space_group": "R-3m", "cell": {"a": 6.974, "c": 18.279}, "sites": [["Cs", "6c", 0, 0, 0.3765], ["Cu", "9d", 0.5, 0, 0.5], ["Fe", "3a", 0, 0, 0], ["F", "18h", 0.1298, 0.8702, 0.9421], ["F", "18h", 0.1351, 0.8649, 0.1932]]}}, "notes_on_the_results": {"notes": ["The crystal's relaxation began in space group R-3m with 18 atoms in the primitive cell, and didn't keep that symmetry.", "Through its 6 F, each Cu shares corners with 4 Cu (Cu–F–Cu 136 to 139°) and 2 Fe. Through its 6 F, Fe shares corners with 6 Cu. That count leaves out Cs.", "No other structure of this formula was found to lie lower.", "Occupations of the d shells' natural orbitals, out of 1 for each spin, with U = 3 eV on Cu and 2.5 eV on Fe: Cu2, majority 1.00, 0.99 × 4 and minority 1.00 × 2, 0.99, 0.98, 0.19; Cu1, majority 1.00, 0.99 × 4 and minority 1.00 × 2, 0.99, 0.95, 0.19; Cu3, majority 0.99 × 5 and minority 0.99 × 3, 0.47, 0.40; Fe, majority 0.99 × 4, 0.98 and minority 0.22, 0.19, 0.09, 0.08 × 2.", "The electrons with a U may settle in several states, and this is the lowest that a search found in this cell. The orbitals with a U have less symmetry than the starting structure, and the atoms were free to follow."]}, "run_times": {"relaxation_and_ground_state": ["The learned potential PET-OMat, first guess at the structure, which DFT may not use (18 atoms): 13 s on 4 vCPUs (Intel Xeon).", "r²SCAN+U single point, 3 runs (18 atoms): from 21 s (100 k-points, light settings) to 34 s (50 k-points, spin-polarised) on 4 vCPUs (Intel Xeon), summing to 83 s.", "r²SCAN+U search for the lowest filling of the orbitals, 3 runs (spin-polarised, light settings): from 38 s (36 atoms, 4 k-points) to 2.5 min (18 atoms, 2×2×2 k-mesh) on 4 vCPUs (Intel Xeon), summing to 4.0 min.", "r²SCAN+U relaxation, 9 runs (spin-polarised): from 13 s (18 atoms, 5×5×5 k-mesh, 6 steps) to 6.2 min (36 atoms, 72 k-points, 11 steps) on 16 vCPUs, summing to 13 min.", "r²SCAN+U single point, 7 runs (18 atoms): from 10 s (4×4×4 k-mesh, light settings) to 37 s (36 k-points, spin-polarised) on 4 vCPUs, summing to 2.5 min.", "r²SCAN+U single point, 40 runs (spin-polarised): from 6 s (18 atoms, 4×4×4 k-mesh, light settings) to 3.0 min (36 atoms, 200 k-points) on 16 vCPUs, summing to 21 min.", "r²SCAN+U single point with band energies, 2 runs (36 atoms, 72 k-points, spin-polarised): 88 s (bands at 15 k-points) and 2.3 min (bands at 134 k-points) on 16 vCPUs.", "Together these used 11 vCPU-hours."]}}